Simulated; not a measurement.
{"formula": "BaCO3", "space_group": "P2_1/m", "property": "electric field gradients and quadrupole couplings", "method": {"name": "r²SCAN", "program": "dft", "known_error": "In our tests on 74 crystals, 83 quadrupole couplings of various elements lay typically 10% from the measured ones, and within 25% four times in five, though small ones can be far off."}, "notes": ["The gradients are for atoms at rest. Vzz is the tensor's principal value of largest size. A coupling is the size of eQVzz/h, for the isotope's tabulated quadrupole moment Q (Stone, IAEA, INDC(NDS)-0833, 2021). A site's number counts its element's sites in the structure's order.", "The remaining notes are on the crystal's structure and ground state.", "The gap in r²SCAN is typically 20 to 30% too narrow, by our tests."], "caution": "Some of these results are doubtful; see the notes after them.", "structure": {"cell": {"a": 4.553, "b": 5.297, "c": 6.903, "beta": 109.53}, "sites": [["Ba", "2e", 0.1661, 0.25, 0.2704], ["C", "2e", 0.2435, 0.25, 0.7425], ["O", "2e", 0.0791, 0.25, 0.8629], ["O", "4f", 0.3177, 0.0395, 0.6778]], "relaxed_in": "r²SCAN", "starting_structure": "a calculated one from the Alexandria database"}, "values": {"sites": {"Ba": {"Vzz_1e21_V_per_m2": 4.97, "asymmetry": 0.8, "isotope": "137Ba", "quadrupole_coupling_size_MHz": 28.4, "highest_NQR_line_MHz": 15.6}, "C": {"Vzz_1e21_V_per_m2": 3.02, "asymmetry": 0.02}, "O1": {"Vzz_1e21_V_per_m2": 11.7, "asymmetry": 0.94, "Vzz_axis": "towards a neighbouring C", "isotope": "17O", "quadrupole_coupling_size_MHz": 7.23, "highest_NQR_line_MHz": 1.93}, "O2": {"Vzz_1e21_V_per_m2": -11.8, "asymmetry": 0.99, "isotope": "17O", "quadrupole_coupling_size_MHz": 7.27, "highest_NQR_line_MHz": 1.93}}}, "measured": ["Measured on BaCO3 (Pnma): field gradient asymmetry 0.33 (for Ba, by nuclear magnetic resonance).", "Measured on BaCO3 (Pnma): quadrupole coupling 17.4 MHz (for Ba, for ¹³⁷Ba, by nuclear magnetic resonance)."], "ground_state": {"method": "r²SCAN", "program": "dft", "energy_above_hull_meV_per_atom": 15, "magnetic_order": "none"}, "notes_on_the_results": {"notes": ["By Löwdin's projections, O1's p orbital along the axis of Vzz holds 1.43 electrons, and the two across it 1.72 each on average; O2's p orbital along the axis of Vzz holds 1.80 electrons, and the two across it 1.53 each on average. These counts move charge from anions to cations, so they compare only between sites with like neighbours, and to about 0.03 electron. In our tests such counts followed large changes of a gradient, but not always those of about 10%.", "Where the asymmetry is near 1, Vzz's sign and axis say little.", "The remaining notes are on the crystal's structure and ground state.", "The crystal lies 15 meV per atom above another structure of this formula, a measured one (COD 9013804) in space group Pnma."]}, "run_times": {"this_property": ["r²SCAN single point with electric field gradients (10 atoms, 240 k-points): 11 s on 4 vCPUs (AMD EPYC).", "r²SCAN single point (10 atoms, 240 k-points): 14 s on 4 vCPUs (Intel Xeon).", "Together these used 1.7 vCPU-minutes."]}}